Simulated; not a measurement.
{"formula": "Sc6AgGa2", "space_group": "P4_2/mnm", "property": "magnetic ground state among collinear orders", "method": {"name": "r²SCAN", "program": "dft", "known_error": "On metals with no moment on V to Ni or in an f shell in our tests, it told rightly whether a magnet has a net moment or is an antiferromagnet in 4 of 7, gave moments to 7 of 18 that have no magnetic order, and made weak magnets' moments several times too large. Its competing phases and elements may have used any of our builds. Put on one zero, their energies agreed within 0.13 meV per atom in nine of ten, but about one magnetic run in fifty ended in another state."}, "notes": ["The moments are spins alone, and a site's is that within a sphere whose radius is about 0.4 of its atom's shortest bond.", "A label such as Sc1 counts that element's sites, in the structure's order."], "caution": "Some of these results are doubtful; see the notes after them.", "structure": {"cell": {"a": 9.089, "c": 4.597}, "sites": [["Sc", "4f", 0.3715, 0.3715, 0], ["Sc", "8i", 0.0231, 0.319, 0], ["Ag", "2a", 0, 0, 0], ["Ga", "4g", 0.2952, 0.7048, 0]], "relaxed_in": "r²SCAN", "starting_structure": "a calculated one from the Alexandria database"}, "values": {"magnetic_order": "antiferromagnetic", "kind_of_order_is_decided_in_this_method": false, "net_moment_μB_per_formula_unit": 0.0, "site_moments_μB": {"Sc1": [0.12, -0.12], "Sc2": [0.24, -0.24]}, "list_of_orders": [{"order": "parallel spins (0.3 μB on only 1/3 of the Sc)", "energy_meV_per_magnetic_atom": -4.8}, {"order": "the ground state's order (spins opposed in half of the Sc2–Sc2 pairs at 3.28 Å, none at 3.30 Å and none at 3.82 Å)", "energy_meV_per_magnetic_atom": -0.7}, {"order": "parallel spins", "energy_meV_per_magnetic_atom": 0}]}, "ground_state": {"method": "r²SCAN", "program": "dft", "energy_above_hull_meV_per_atom": 101}, "notes_on_the_results": {"notes": ["By their coarse meshes of k-points, the list's energies can be several meV off.", "The magnetic order is undecided, since the lowest states are too close to rank with confidence. One of them has a net moment of 1.1 μB per formula unit, and the values are for another. Spins are opposed in half of the Sc2–Sc2 pairs at 3.28 Å and in none at 3.32 Å. The spins form (001) layers 2.3 Å apart, two up and two down. DFT often gives a metal weak moments that the real one lacks, so this one's may not be real.", "This is the lowest state found from 38 collinear starts. The list's distances and energies, per magnetic atom, are from rougher runs with fewer k-points, on the structure relaxed from parallel spins. With the two compared states relaxed and with the full k-points, this state lies 2.3 meV per magnetic atom below the state that is the list's zero. The list leaves out further states, from +2.0 up. The atoms that count as magnetic here are 2/3 of the Sc.", "In its magnetic order, a distortion shifts atoms by up to 0.02 Å, which is averaged out in the structure that is given."]}}